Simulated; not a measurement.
{"formula": "AgMg(CO3)2", "space_group": "P-1", "property": "magnetic ground state among collinear orders", "method": {"name": "r²SCAN", "program": "dft", "known_error": "On insulators without a U in our tests, it told rightly whether a magnet has a net moment or is an antiferromagnet in 124 of 135, missed measured ordered moments by 0.4 μB on average, and gave an order to 9 of 22 that really have none. Its competing phases and elements may have used one too. Put on one zero, their energies agreed within 0.13 meV per atom in nine of ten, but about one magnetic run in fifty ended in another state."}, "notes": ["The moments are spins alone, and a site's is that within a sphere whose radius is about 0.4 of its atom's shortest bond.", "A label such as O2 counts that element's sites, in the structure's order."], "caution": "Some of these results are doubtful; see the notes after them.", "values": {"magnetic_order": "antiferromagnetic", "kind_of_order_is_decided_in_this_method": true, "net_moment_μB_per_formula_unit": 0.0, "site_moments_μB": {"Ag": [0.48, -0.48], "O2": [0.08, -0.08], "O1": [0.08, -0.08]}, "list_of_orders_from_another_structure_or_filling": [{"order": "the ground state's order (spins opposed in none of the Ag–Ag pairs at 4.73 Å, all at 4.80 Å and all at 5.71 Å)", "energy_meV_per_magnetic_atom": -1.1}, {"order": "spins opposed in none of the Ag–Ag pairs at 4.73 Å, none at 4.80 Å and all at 5.71 Å", "energy_meV_per_magnetic_atom": -0.6}, {"order": "parallel spins", "energy_meV_per_magnetic_atom": 0}, {"order": "spins opposed in all of the Ag–Ag pairs at 4.73 Å, none at 4.80 Å and none at 5.71 Å", "energy_meV_per_magnetic_atom": 1.7}]}, "structure": {"cell": {"a": 4.727, "b": 4.796, "c": 5.708, "alpha": 88.63, "beta": 67.77, "gamma": 61.79}, "sites": [["Ag", "1a", 0, 0, 0], ["Mg", "1g", 0, 0.5, 0.5], ["C", "2i", 0.4693, 0.7799, 0.2659], ["O", "2i", 0.2317, 0.0572, 0.2528], ["O", "2i", 0.2439, 0.2466, 0.7366], ["O", "2i", 0.427, 0.5388, 0.2792]], "relaxed_in": "r²SCAN", "starting_structure": "a calculated one from the Alexandria database"}, "ground_state": {"method": "r²SCAN", "program": "dft", "energy_above_hull_meV_per_atom": 7}, "notes_on_the_results": {"notes": ["By their coarse meshes of k-points, the list's energies can be several meV off.", "The runs in the list of orders had another structure, spin state or filling of the orbitals than the ground state, so their energies don't measure the coupling of its spins.", "The crystal's relaxation began in space group R-3 with 10 atoms in the primitive cell, and didn't keep that symmetry.", "Spins are parallel out to 4.73 Å, and opposed in all of the Ag–Ag pairs at 4.80 Å and in all at 4.89 Å. The spins form alternating (0 1 −1) layers, 3.6 Å apart.", "This is the lowest state found from 13 collinear starts. The list's distances and energies, per Ag, are from rougher runs with fewer k-points, on one structure close to the final one. With the two compared states relaxed and with the full k-points, this state lies 1.1 meV per Ag below parallel spins. The list leaves out further states, from +2.5 up.", "The starting structure's symmetry leaves electrons in a partly filled degenerate level, so strains that split it were tried too, and led to this state.", "Parallel spins gain 173 meV per Ag on leaving the crystal's symmetry, under which the electrons share a degenerate level's orbitals equally. That comes from filling some of those orbitals rather than others, together with the distortion, and mostly from the filling if the atoms hardly move. The comparison of the orders allows for it.", "Without a U, the gap in r²SCAN of a compound with moments on an open d shell can be several times too narrow."]}}